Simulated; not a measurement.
{"formula": "Ta2Fe", "space_group": "P-3m1", "property": "magnetocrystalline anisotropy and orbital moments", "method": {"name": "r²SCAN with spin–orbit coupling, in the projected form, by second variation, summed by tetrahedra", "program": "dft", "known_error": "On 20 ferromagnetic metals in our tests, given their measured structures and orders, it had the measured easy direction for 16 and the anisotropy constant within a factor of two for 10, but another order can reverse its sign. r²SCAN has no unique form for spins that can tilt. On 60 random magnets with small cells, in the DFT code but with smearing, older PAW data and coarser k-meshes, the spin–orbit part in its multicollinear form, which we trust less, differed from the projected form's by a median of 21%, and had the other sign for 6. In the projected form, second variation came within 10% of self-consistent runs for 56 of the 58 of those that had both."}, "notes": ["With so heavy an element, second variation can be a third off a self-consistent result.", "The anisotropy is for 0 K, and includes the dipolar energy. We haven't tested the orbital moments against measurements.", "An element's sites are numbered as they come in the structure.", "The remaining notes are on the crystal's structure and ground state.", "r²SCAN puts the magnetic metals Cr, Fe and Co too low in energy beside many of their compounds, so one that has been made can seem unstable, most of all where that element is among its competing phases.", "r²SCAN can give a metal moments that are too large, or that the real one lacks, and can choose the wrong order."], "caution": "The crystal's structure or ground state is in some doubt; see the notes after the results.", "structure": {"cell": {"a": 4.462, "c": 5.45}, "sites": [["Ta", "1a", 0, 0, 0], ["Ta", "1b", 0, 0, 0.5], ["Ta", "2d", "1/3", "2/3", 0.1779], ["Fe", "2d", "1/3", "2/3", 0.6713]], "relaxed_in": "r²SCAN", "starting_structure": "a guess, made by putting other elements into a known structure and scaling its cell"}, "values": {"anisotropy_constant_MJ_per_m3": 0.51, "anisotropy_energy_meV_per_magnetic_atom": 0.15, "easy_axis": "[0.50 1 −0.95]", "hard_axis": "a", "direction_is_clear_of_the_k_point_error": true, "orbital_moments_μB": {"spins along [0.50 1 −0.95]": {"Ta1": -0.021, "Ta3": 0.003, "Fe": 0.08}, "spins along [0.50 1 0.53]": {"Ta1": -0.022, "Ta3": -0.007, "Fe": 0.073}}}, "ground_state": {"method": "r²SCAN", "program": "dft", "energy_above_hull_meV_per_atom": 144, "magnetic_order": "antiferromagnetic"}, "notes_on_the_results": {"notes": ["In the calculated order, spins are opposed in 1/3 of the Fe–Fe pairs at 3.18 Å and in 2/3 at 4.41 Å. The real crystal's pattern can be another.", "Spin–orbit coupling is added to the collinear state by second variation. In r²SCAN the spin moments within atomic spheres are Ta1 ±0.13, Fe ±1.97 μB.", "The easiest direction is [0.50 1 −0.95]. Spins along [0.50 1 0.53] cost 0.150 meV per magnetic atom more, and along a, the hardest, 0.580. The barrier between the first two is K = 0.51 MJ/m³, to within about 0.07 from the k-points and how they are summed. The order has less symmetry than the crystal, and this is for the domain whose spins are reversed by the shortest step along [110] and kept by that along a.", "In meV per magnetic atom, the energy along [0.50 1 0.53] less that along [0.50 1 −0.95] is made of +0.204 from spin–orbit coupling in second variation with smearing, −0.037 from removing the smearing and −0.017 from the dipolar fields between the atoms (without a sample's shape). Half the change in each element's spin–orbit energy is Ta +0.059, Fe +0.132. That splits what two elements cause together equally between them, and would add up to the first part if second order were exact.", "Orbital moments are means over a site's atoms, projected on orthogonalised (Löwdin) atomic orbitals, in second variation, and positive where parallel to the atom's spin.", "The dipolar part is summed over the spin density of the run without spin–orbit coupling. It leaves out each atom's field on itself, taking an atom to be all the points that lie nearest to it. With touching spheres as the atoms, it would be −0.016 meV per magnetic atom, in place of −0.017.", "In its projected form, r²SCAN sees the spin density only along the direction that is being tested, so a tilt of the spins away from that direction has no exchange field.", "The finest k-mesh has 6,075 points. The directions' energies are summed on it by tetrahedra, which have no smearing but converge more slowly with the k-mesh. The density, the spin and orbital moments and the elements' shares have a Gaussian smearing of 0.1 eV. The PAW data and the cutoff, of 561 eV, are the defaults of the DFT code.", "The remaining notes are on the crystal's structure and ground state.", "Another structure of this formula, one built by analogy with a form of Ta₂Ni, in space group I4/mcm, lies 83 meV per atom below the crystal.", "In its magnetic order, a distortion strains the crystal by up to 0.6% and shifts atoms by up to 0.02 Å, which is averaged out in the structure that is given."]}, "run_times": {"this_property": ["r²SCAN single point (12 atoms, 225 k-points, spin-polarised): 74 s on 8 vCPUs (Intel Xeon).", "NumPy and SciPy, dipolar sum over the spin density: 8 s on 8 vCPUs (Intel Xeon).", "r²SCAN single point with force-theorem magnetic anisotropy, continued from the converged state, 2 runs (12 atoms, 225 k-points, spin-polarised): 16 min (1,800-point k-mesh for the non-self-consistent bands) and 39 min (6,075-point k-mesh for the non-self-consistent bands) on 8 vCPUs (Intel Xeon).", "Together these used 7.5 vCPU-hours."]}}